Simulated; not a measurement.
{"formula": "SrCrRuP2", "space_group": "I-4m2", "property": "band gap", "method": {"name": "HSE06, without phonons or spin–orbit coupling", "program": "dft", "known_error": "In our tests HSE06 closed several narrow gaps, of up to 0.3 eV, and an optical one of 0.75 eV. A zero can also be false where the real crystal has a lower symmetry."}, "notes": ["The run keeps the crystal's symmetry, so it could miss a gap that needs orbitals or charges to order.", "The remaining notes are on the crystal's structure and ground state.", "r²SCAN can give a metal moments that are too large, or that the real one lacks, and can choose the wrong order."], "structure": {"cell": {"a": 3.985, "c": 11.664}, "sites": [["Sr", "2a", 0, 0, 0], ["Cr", "2c", 0, 0.5, 0.25], ["Ru", "2d", 0, 0.5, 0.75], ["P", "4e", 0, 0, 0.3547]], "relaxed_in": "r²SCAN", "starting_structure": "a calculated one from the Alexandria database"}, "values": {"band_gap_eV": 0.0}, "ground_state": {"method": "r²SCAN", "program": "dft", "energy_above_hull_meV_per_atom": 0, "band_gap_eV": 0.0, "magnetic_order": "antiferromagnetic"}, "run_times": {"this_property": ["HSE06 single point with band energies (10 atoms, 147 k-points, bands at 7 k-points, spin-polarised): 74 s on 16 vCPUs (AMD EPYC).", "HSE06 single point (10 atoms, 147 k-points, spin-polarised): 35 s on 16 vCPUs (AMD EPYC).", "Together these used 29 vCPU-minutes."]}}